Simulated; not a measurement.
{"formula": "LiSbS2", "space_group": "C2/c", "property": "electronic permittivity and Born charges", "method": {"name": "HSE06 perturbation theory, with the ions held, on the structure from r²SCAN", "program": "dft", "known_error": "In our tests of HSE06 on 19 crystals without moments, the electronic permittivity was typically 2% from the measured one, and at worst 35% too low."}, "notes": ["The indices and the reflectance, at normal incidence, hold well below the gap and above the vibrations, and the polarisability is by Clausius and Mossotti's relation. A single permittivity is a mean over directions, and the single index and the reflectance follow from the mean electronic permittivity. The principal indices are listed lowest first, and the birefringence is their spread.", "Tensors have x along a and y in the plane of a and b, and a Born tensor is that of the atom at its site's listed position, with a row for each direction of the field.", "The structure's stability wasn't tested in HSE06.", "The values leave out spin–orbit coupling.", "The remaining notes are on the crystal's structure and ground state.", "A real form can lie above another if it is made at high pressure or temperature. DFT can also misrank two forms, as r²SCAN puts rutile above anatase, and hcp Co above bcc."], "caution": "Some of these results are doubtful; see the notes after them.", "values": {"electronic_permittivity": 8.68, "refractive_index": 2.95, "principal_refractive_indices": [2.74, 2.805, 3.267], "birefringence": 0.527, "reflectance_below_the_gap": 0.243, "electronic_polarisability_Å3_per_formula_unit": 14.8, "electronic_permittivity_tensor": [[9.78, 0, 1.42], [0, 7.87, 0], [1.42, 0, 8.4]], "born_charges_e": [{"site": "Li", "mean": 1.44, "tensor": [[1.24, 0, -0.13], [0, 1.26, 0], [-0.15, 0, 1.82]]}, {"site": "Sb", "mean": 3.87, "tensor": [[3.85, 0, 1.47], [0, 2.81, 0], [1.42, 0, 4.95]]}, {"site": "S", "mean": -2.65, "tensor": [[-2.54, 1.39, -0.67], [0.82, -2.04, -0.07], [-0.64, 0.4, -3.38]]}]}, "structure": {"cell": {"a": 7.962, "b": 7.979, "c": 6.721, "beta": 126.03}, "sites": [["Li", "4e", 0, 0.1262, 0.25], ["Sb", "4e", 0, 0.6441, 0.25], ["S", "8f", 0.2288, 0.1531, 0.7422]], "relaxed_in": "r²SCAN", "starting_structure": "a calculated one from the Materials Project"}, "ground_state": {"method": "r²SCAN", "program": "dft", "energy_above_hull_meV_per_atom": 15, "magnetic_order": "none"}, "notes_on_the_results": {"notes": ["Those differ slightly, which adds to the error of any difference between the runs, and can by itself fail a check.", "The field's first k-mesh was too coarse, so HSE06's response is from a finer one.", "Where the gap without exact exchange is narrow or closed, as it is here, HSE06's electronic permittivity can be far off.", "The remaining notes are on the crystal's structure and ground state.", "The crystal lies 15 meV per atom above another structure of this formula, one from our own calculations in space group Pnma.", "Without spin–orbit coupling, a narrow gap in r²SCAN of a compound of Sb, Te, Hg or Tl can be too wide as well as too narrow."]}, "run_times": {"this_property": ["HSE06 single point (8 atoms, 60 k-points): 12 s on 16 vCPUs (AMD EPYC).", "HSE06 DFPT permittivity and Born charges with their ground state (8 atoms, 60 k-points): 11 min on 16 vCPUs (AMD EPYC).", "HSE06 DFPT permittivity and Born charges with their ground state (8 atoms, 180 k-points, 1,440-point k-mesh for the field's response in a reduced basis, 12×12×12 k-mesh for the sum of the electric susceptibility, 18-point k-mesh for the exact exchange in that response): 18 min on 32 vCPUs (AMD EPYC).", "r²SCAN DFPT permittivity and Born charges with their ground state (8 atoms, 60 k-points): 43 s on 16 vCPUs (AMD EPYC).", "r²SCAN DFPT permittivity and Born charges with their ground state (8 atoms, 245 k-points, further k-points of its own for the field's response): 43 s on 16 vCPUs (AMD EPYC).", "Together these used 13 vCPU-hours."]}}